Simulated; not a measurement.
{"title": "A matched pair for the selective deposition of HfO₂: Hf(NMe₂)₄, with BuCCH as the inhibitor, on Ru(0001) and on HfO₂", "precursor": "Hf(NMe₂)₄ [tetrakis(dimethylamido)hafnium]", "inhibitor": "BuCCH [1-hexyne]", "co-reactant": "H₂O [water]", "series": ["Selective deposition: Hf(NMe₂)₄ [tetrakis(dimethylamido)hafnium], after each inhibitor, on two surfaces. The first is bare Ru(0001), and the second is amorphous HfO₂ with 6.7 OH per nm²"], "method": "Plane-wave PAW DFT, on periodic slabs. Learned potentials quenched any glass and proposed the poses and paths, and r²SCAN+rVV10 refined the lowest, so it gives the structures, bond lengths and charges. The other functionals' energies are single points on those structures, with hybrids only where the slab has a gap. A lower pose or path may exist, and only a few sorts of first reaction were searched. On a layer those were up to three sorts at what is left of the surface, and one attack on the inhibitor.", "known_errors": "Such calculations failed our test of whether they predict a measured selectivity. A kinetic rule, which we fixed beforehand, turned their energies into a call of growth on one surface, on the other, or with no selectivity. It was right for 22 of 50 published cases (44%), where always saying “no selectivity” is right for 25. Of the 25 selective cases it got 6 and had 3 backwards, and it called 9 of the other 25 selective. Where all the functionals agreed it was right for 19 of 38. On 24 further cases it got 11, as does that same guess. This tests the slabs, the energies and that rule together, and says nothing of any one energy's accuracy. The simpler comparisons of rates that are given here weren't tested themselves, and neither they nor the methods' agreement should be read as a forecast of whether or where a film grows. Each surface is one small, ideal patch, which is taken to stay as it is. A rate is that of the most reactive site that was found, however scarce, so a face with few such sites can seem as reactive as one with many. Steps, grain boundaries, dirt, later reactions, the precursor's decomposition in the gas and the growth of nuclei are left out, so a ratio of first steps' rates isn't a film's selectivity. This method's transition states missed our check against measurements: r²SCAN+rVV10 put 18 of 19, mostly of small molecules on silicon and metals, lower against the gas than experiments do, and was off by 0.38 eV on average (76% of their mean size, or 3.7 decades in a rate at 250 °C), and rev-vdW-DF2 by 0.30 eV (59%). A second check judged r²SCAN+rVV10's mean errors by pass marks that we fixed beforehand. Its measurements are mostly of small molecules, and its desorptions mostly of weakly bound ones, near 200 K. The 55 free-energy barriers to desorption from metals were 22% off, mostly too high, which passes, but is no better than guessing one value for all (rev-vdW-DF2 was 30% off, mostly too low, and misses). Without Au and Ag r²SCAN+rVV10's error is 32%, which would miss. The 31 on bare oxides and graphite were 18% off, which passes (rev-vdW-DF2 was 29% off, and misses). The 20 prefactors of desorption were 1.5 decades off, mostly too high, which only just passes, but is no better than guessing one value for all. The 16 free-energy barriers to a first reaction on metals were 26% off, mostly too low, which misses (rev-vdW-DF2 was 26% off, mostly too low, and misses). The 14 free-energy barriers to a layer's decomposition on metals were 51% off, mostly too high, which misses, and is no better than guessing one value for all (rev-vdW-DF2 was 50% off, and misses). The worst was four times too high, in a perfect layer that left its fragments no free site, and 3 more layers gave no value. The 10 chances that a precursor reacts at a collision were 4.2 decades off, too high in 8, which misses, and is no better than guessing one value for all (rev-vdW-DF2 was 4.0 decades off, too high in 8, and misses). About half of those references are our estimates from the dose that saturates a face, whereas the calculation is for its best site. The 12 chances that H₂ or CH₄ reacts at a collision with a metal were 1.6 decades off, too high in 12, which passes (rev-vdW-DF2 was 1.0 decades off, too high in 10, and passes). The 43 full layers' densities were 27% off, which misses. On metals the outcome was right for 42 of 43 molecules that react on heating, and 18 of 27 that leave whole, which misses. Another 5 of its slowest cases hadn't ended. No rate was checked for a precursor of Mo, Ru or Hf, on a native oxide, or for any precursor on a layer.", "definitions": "Energies are electronic ones, in eV, with no zero-point term. A binding energy, a top and a reaction energy count from the surface and the molecule apart, and are negative where they lie lower. A reaction's top is its highest saddle, or what stands in for one, and its products may lie higher still. Its barrier is that top above the whole molecule's bound state, as it's given. No barrier was searched between that state and the gas or a path's start, so the desorption barrier is taken as the binding's size. A reaction's values are those of the site where its path was followed, and its product may lie lower at another. A table of the fastest reaction's rates takes each method's own fastest at each temperature. But on a layer each reaction's way in from the gas was followed too, and gives the top where it's the harder step. A layer's loss counts from the intact layer, with any co-reactant apart. It's that of one of the better-held molecules, so a weaker one may go sooner, and the last ones later. A method that has no value for it is given r²SCAN+rVV10's in the fates. Those and the uptakes are a freshly dosed layer's, before any co-reactant. A star marks what is bound to the surface, and ·H a molecule or ligand that has taken up a hydrogen.", "rates": {"about": "Rates are by transition-state theory, from each named method's energies on r²SCAN+rVV10's structures, with a value for each temperature. The spread is the range of the methods' logarithms. rev-vdW-DF2 and optB88-vdW are close kin, so their agreement shows little. Gases are ideal, with their translation, rigid rotation, symmetry number and spin. Calculated vibrations are r²SCAN+rVV10's harmonic ones, of the whole molecule and of the surface's light atoms that it engages. A small imaginary one counts as real, and any under 50 cm⁻¹ is raised to that. Estimated vibrations come from a rule of ours, which turns a gas's rigid motions into soft vibrations and is fitted to calculated ones, so their prefactors are only typical ones. On 919 calculated states, most of them outside that fit, it misses the free energy's thermal part by 12% on average (about 13-fold in a rate at 280 °C), and by far more with bulky ligands, so it's shifted to match a like calculated state where there is one. For a bulky precursor that is bonded or reacting on an insulator's layer, that shift instead comes from fits of ours to how tightly its structure is held, made on about 4,000 calculated states. With each face left out in turn, they miss those states' thermal part by 5% on average (about threefold in a rate at 250 °C). They're less sure in the most crowded states, and at a top that is no saddle. On a conductor's layer the same fits are used, and are less sure, since they were made on insulators. They're corrected there by half of their mean miss on the clean face, for that precursor or else for others. Every site is taken to cover 0.2 nm², to match the calculated one, to ignore its neighbours and to trap each molecule that strikes it while it's empty. Desorption follows from that by detailed balance. “At once” marks a constant over kT/h, about 10¹³ s⁻¹, where this theory fails and no spread is given. A reaction's rate is how fast an unreacted site is converted for good, if that were its only reaction. A product can fall back until its by-product leaves, or until a further step uses it up, which is assumed to take a second. Only the time that a site spends unreacted is counted, so a rate can exceed that step's. A layer's group that leaves as a molecule counts as lost only once it's in the gas. An H atom that splits off an arriving molecule on a metal is assumed not to return. The rate includes the wait for a molecule, so it can't exceed the collisions, and methods that all reach that limit may still differ on the barrier. Tunnelling, other conformers and a weakly bound molecule's free gliding are left out, so the spread isn't the whole error. These are single steps on an ideal face, and not rates of growth.", "celsius": [150, 250, 350], "pressures_Pa": {"inhibitor": 100, "co-reactant": 100}}, "surfaces": {"Ru(0001)": {"is": "bare Ru(0001)", "work_function_eV": {"r²SCAN+rVV10": 5.15}}, "HfO₂": {"is": "amorphous HfO₂ with 6.7 OH per nm²", "note": "This is one patch of 1.2 nm² of one glass, whose sites differ from each other and from other patches'.", "slab's_band_edges_from_the_vacuum_eV": {"r²SCAN+rVV10": {"highest_filled": -5.69, "lowest_empty": -1.4}, "HSE06-D3(BJ)": {"highest_filled": -6.39, "lowest_empty": -1.07}}}}, "precursor_on_the_clean_surfaces": {"Ru(0001)": {"doubts": ["Some of these results are doubtful; see the notes after them."], "whole_molecule": {"shortest_distances_Å": {"its Hf to the face's Ru": 2.85, "its N to the face's Ru": 2.22}, "its_most_stretched_bond": "Hf–N, by 5%", "bader_charge_of_the_bound_molecule_e": 0.01, "binding_energy_eV": {"r²SCAN+rVV10": -4.0, "rev-vdW-DF2": -3.24, "optB88-vdW": -3.21, "spread": "0.79 eV (20%)"}, "vibrations": "calculated", "desorption": {"log10_rate_constant_per_second": {"r²SCAN+rVV10": [-23.9, -14.8, -8.6], "rev-vdW-DF2": [-14.8, -7.4, -2.5], "optB88-vdW": [-14.5, -7.2, -2.3], "spread": [9.4, 7.6, 6.3]}}}, "fastest_reaction_by_r²SCAN+rVV10_at_250_C": {"equation": "Hf(NMe₂)₄ → C₈H₂₃HfN₄* + H*, by C–H scission", "doubts": ["Some of these results are doubtful; see the notes after them."], "sort": "scission of one of its C–H bonds", "lengths_at_its_top_Å": {"C–H, parting": 1.52}, "bader_charge_of_the_gas's_atoms_at_its_end_e": -0.48, "reaction_energy_eV": {"r²SCAN+rVV10": -4.51, "rev-vdW-DF2": -3.7, "optB88-vdW": -3.55, "spread": "0.96 eV (21%)"}, "vibrations": "calculated", "notes_on_the_results": {"doubts": ["On its path the molecule comes near its periodic image, so the values include that contact."]}}, "other_reactions": [{"equation": "Hf(NMe₂)₄ → Hf(NMe₂)₃* + NMe₂*", "doubts": ["Some of these results are doubtful; see the notes after them."], "r²SCAN+rVV10": {"reaction_energy_eV": -3.94}, "notes_on_the_results": {"doubts": ["At 250 °C its product mostly falls back.", "On its path the molecule comes near its periodic image, so the values include that contact."]}}], "notes_on_the_results": {"doubts": ["The bound molecule comes within 2.8 Å of its periodic image, so its energy includes that contact."]}}, "HfO₂": {"cell": "1.19 nm², 105 atoms before the gas, 1×1 k-points and 540 eV", "doubts": ["Some of these results are doubtful; see the notes after them."], "whole_molecule": {"shortest_distances_Å": {"its Hf to the face's O": 2.13, "its N to the face's Hf": 2.33, "its N to the face's H": 1.88}, "its_most_stretched_bond": "Hf–N, by 11%", "bader_charge_of_the_bound_molecule_e": 0.07, "binding_energy_eV": {"r²SCAN+rVV10": -2.19, "rev-vdW-DF2": -1.83, "optB88-vdW": -2.14, "HSE06-D3(BJ)": -2.18, "ωB97M-V": -2.24, "spread": "0.41 eV (19%)"}, "vibrations": "calculated", "desorption": {"log10_rate_constant_per_second": {"r²SCAN+rVV10": [-2.5, 2.2, 5.5], "rev-vdW-DF2": [1.7, 5.7, 8.3], "optB88-vdW": [2.7, 5.9], "HSE06-D3(BJ)": [-2.4, 2.3, 5.5], "ωB97M-V": [-3.2, 1.7, 5.0]}}}, "fastest_reaction_by_r²SCAN+rVV10_at_250_C": {"equation": "O–H* + Hf(NMe₂)₄ → O–Hf(NMe₂)₃* + HNMe₂", "doubts": ["Some of these results are doubtful; see the notes after them."], "sort": "exchange of its NMe₂ with the face's O–H", "lengths_at_its_top_Å": {"O–H, parting": 1.1, "H–N, forming": 1.5, "Hf–O, forming": 2.56}, "desorption_barrier_of_the_by_product_eV": {"r²SCAN+rVV10": 1.08, "rev-vdW-DF2": 0.94, "optB88-vdW": 1.08, "HSE06-D3(BJ)": 0.92, "ωB97M-V": 1.17, "spread": "0.25 eV (23%)"}, "vibrations": "calculated and estimated", "notes_on_the_results": {"doubts": ["Another proposed path, which might be lower, came to nothing in DFT."]}}, "other_reactions": [{"equation": "Hf(NMe₂)₄ → HfC₈H₂₄N₄(H)*, with what it took from the face in brackets", "no_result": "DFT followed it, but its top, its product or its rate was unsound, so its values are left out. As calculated it wasn't clearly faster than those that are given, though it might be."}, {"equation": "Hf(NMe₂)₄ → Hf(NMe₂)₃* + NMe₂*", "no_result": "DFT followed it, but its top, its product or its rate was unsound, so its values are left out. As calculated it wasn't clearly faster than those that are given, though it might be."}], "notes_on_the_results": {"doubts": ["The face has rearranged under the bound molecule, in that 1 of its Hf–O bonds parted. The binding includes that, and no barrier to it was searched for."]}}}, "inhibitor_on_the_clean_surfaces": {"Ru(0001)": {"whole_molecule": {"shortest_distances_Å": {"its C to the face's Ru": 2.13}, "its_most_stretched_bond": "C–C, by 19%", "bader_charge_of_the_bound_molecule_e": -0.67, "binding_energy_eV": {"r²SCAN+rVV10": -3.71, "rev-vdW-DF2": -3.35, "optB88-vdW": -3.19, "spread": "0.52 eV (14%)"}, "vibrations": "calculated", "desorption": {"log10_prefactor_per_second_at_250_C": 19.0, "log10_rate_constant_per_second": {"r²SCAN+rVV10": [-25.0, -16.6, -10.9], "rev-vdW-DF2": [-20.8, -13.1, -8.0], "optB88-vdW": [-18.8, -11.6, -6.7], "spread": [6.2, 5.0, 4.2]}}}, "fastest_reaction_by_r²SCAN+rVV10_at_250_C": {"equation": "BuCCH → C₆H₉* + H*, by C–H scission", "doubts": ["Some of these results are doubtful; see the notes after them."], "sort": "scission of its C–H bond", "lengths_at_its_top_Å": {"C–H, parting": 1.57}, "bader_charge_of_the_gas's_atoms_at_its_end_e": -1.05, "reaction_energy_eV": {"r²SCAN+rVV10": -3.86, "rev-vdW-DF2": -3.42, "optB88-vdW": -3.21, "spread": "0.65 eV (17%)"}, "vibrations": "calculated", "log10_prefactor_per_second_at_250_C": 13.3, "notes_on_the_results": {"doubts": ["By r²SCAN+rVV10 at 250 °C its H could return within a second, so its rate holds only if that H is carried off."]}}}}, "inhibitor_layers": {"Ru(0001)": {"form": "a layer of C₆H₉ from BuCCH, held by C–Ru bonds (BuCCH → C₆H₉* + ½ H₂)", "molecules_per_nm2": 6.3, "height_Å": 7.8, "bonds_to_the_face": {"C–Ru": {"for_each_molecule": 5.0, "mean_Å": 2.12}}, "share_of_the_face_hidden_from_above": 1.0, "widest_opening_from_above_Å": 0.1, "widest_opening_with_one_missing_Å": 1.7, "energy_of_adding_the_first_eV": {"r²SCAN+rVV10": -3.19, "rev-vdW-DF2": -2.88, "optB88-vdW": -2.74, "spread": "0.45 eV (14%)"}}, "HfO₂": {"form": "a layer of C₆H₉ from BuCCH, held by C–Hf bonds, in place of some of the face's OH (BuCCH + OH* → C₆H₉* + H₂O)", "molecules_in_the_cell": 6, "molecules_per_nm2": 5.0, "height_Å": 5.5, "bonds_to_the_face": {"C–Hf": {"for_each_molecule": 2.2, "mean_Å": 2.44}}, "share_of_the_face_hidden_from_above": 0.97, "widest_opening_from_above_Å": 1.2, "widest_opening_with_one_missing_Å": 2.6, "face's_protons_left_in_the_cell": {"O–H": 2}, "energy_of_adding_the_first_eV": {"r²SCAN+rVV10": 0.37, "rev-vdW-DF2": 0.45, "optB88-vdW": 0.31, "HSE06-D3(BJ)": 0.15, "ωB97M-V": 0.27, "spread": "0.30 eV (81%)"}, "loss_by_heat": {"equation": "C₆H₉* + H* → BuCCH", "doubts": ["Some of these results are doubtful; see the notes after them."], "reaction_energy_with_the_by_product_in_the_gas_eV": {"r²SCAN+rVV10": 0.56, "rev-vdW-DF2": 0.34, "optB88-vdW": 0.59, "HSE06-D3(BJ)": 0.62, "ωB97M-V": 0.65, "spread": "0.31 eV (55%)"}, "vibrations": "calculated", "log10_rate_per_molecule_per_second": {"r²SCAN+rVV10": [6.2, 7.6, 8.6], "rev-vdW-DF2": [7.6, 8.8, 9.5], "optB88-vdW": [7.6, 8.7, 9.5], "HSE06-D3(BJ)": [5.3, 6.9, 8.0], "ωB97M-V": [3.6, 5.5, 6.8], "spread": [4.0, 3.3, 2.7]}, "notes_on_the_results": {"doubts": ["The step C₆H₉* + H* → BuCCH uses up a cell's 2 remaining acidic H, so by itself it can take at most 2 of its 6 molecules, and only thins the layer.", "The layer is crowded, in that its weakest molecule gains 0.5 eV less than a lone one in r²SCAN+rVV10. Any one molecule's loss can relieve that, so a fast loss may only thin the layer."]}}, "loss_by_H₂O": {"equation": "C₆H₉* + H₂O → BuCCH + OH*", "doubts": ["Some of these results are doubtful; see the notes after them."], "reaction_energy_with_the_by_product_in_the_gas_eV": {"r²SCAN+rVV10": -0.73, "rev-vdW-DF2": -0.74, "optB88-vdW": -0.51, "HSE06-D3(BJ)": -0.55, "ωB97M-V": -0.5, "spread": "0.24 eV (33%)"}, "vibrations": "calculated", "log10_rate_per_molecule_per_second": {"r²SCAN+rVV10": [5.2, 4.7, 4.3], "rev-vdW-DF2": [4.8, 4.3, 3.9], "optB88-vdW": [4.5, 4.0, 3.7], "HSE06-D3(BJ)": [2.6, 2.5, 2.4], "ωB97M-V": [1.5, 1.7, 1.8], "spread": [3.7, 3.0, 2.5]}, "notes_on_the_results": {"doubts": ["The layer is crowded, in that its weakest molecule gains 0.5 eV less than a lone one in r²SCAN+rVV10. Any one molecule's loss can relieve that, so a fast loss may only thin the layer."]}}, "notes_on_the_results": {"doubts": ["At 200 °C, with the inhibitor at 100 Pa and what it gives off at 0.1 Pa, this layer's free energy is about 3.7 eV a cell above that of the clean face, by r²SCAN+rVV10 and a lone molecule's thermal terms. So it would fill only with more of the inhibitor, or less of that gas."]}}}, "precursor_on_a_full_layer": {"Ru(0001)": {"cell": "1.57 nm², with 250 atoms in the slab and its layer, 2×2 k-points and a cutoff of 510 eV", "not_searched": ["No attack on the inhibitor was searched, since none of the usual sorts suits it and this precursor."], "whole_molecule": {"shortest_distances_Å": {"its Hf to an inhibitor's H": 3.42}, "height_of_its_Hf_above_the_undisturbed_layer's_highest_heavy_atom_Å": 4.1, "bader_charge_of_the_bound_molecule_e": 0.01, "binding_energy_eV": {"r²SCAN+rVV10": -0.64, "rev-vdW-DF2": -0.53, "optB88-vdW": -0.81, "spread": "0.28 eV (44%)"}, "vibrations": "estimated", "desorption": {"log10_rate_constant_per_second": {"r²SCAN+rVV10": [12.8, "at once", "at once"], "rev-vdW-DF2": ["at once", "at once", "at once"], "optB88-vdW": [10.7, 12.4, "at once"]}}}}, "HfO₂": {"note": "These take the layer as given, though r²SCAN+rVV10 doesn't show it to stay at 150 or 250 or 350 °C.", "cell": "1.19 nm², with 183 atoms in the slab and its layer, 1×1 k-points and a cutoff of 540 eV", "not_searched": ["No attack on the inhibitor was searched, since none of the usual sorts suits it and this precursor.", "The clean face's reaction Hf(NMe₂)₄ → Hf(NMe₂)₃* + NMe₂* wasn't searched here."], "whole_molecule": {"shortest_distances_Å": {"its Hf to an inhibitor's H": 3.28}, "height_of_its_Hf_above_the_undisturbed_layer's_highest_heavy_atom_Å": 0.9, "bader_charge_of_the_bound_molecule_e": 0.03, "binding_energy_eV": {"r²SCAN+rVV10": -0.79, "rev-vdW-DF2": -0.69, "optB88-vdW": -1.07, "HSE06-D3(BJ)": -0.78, "ωB97M-V": -0.88, "spread": "0.38 eV (48%)"}, "vibrations": "estimated", "desorption": {"log10_prefactor_per_second_at_250_C": 19.1, "log10_rate_constant_per_second": {"r²SCAN+rVV10": [11.0, 12.6, "at once"], "rev-vdW-DF2": [12.2, "at once", "at once"], "optB88-vdW": [7.7, 9.9, 11.4], "HSE06-D3(BJ)": [11.2, 12.7, "at once"], "ωB97M-V": [11.7, 12.9]}}}, "fastest_reaction_by_r²SCAN+rVV10_at_250_C": {"equation": "Hf(NMe₂)₄ → HfC₈H₂₄N₄(H)*, with what it took from the face in brackets", "doubts": ["Its way in between the inhibitors wasn't followed all the way from the gas, and may have a higher point.", "Some of these results are doubtful; see the notes after them."], "sort": "a reaction in which the face's O–H bond parts", "lengths_at_its_top_Å": {"O–H, parting": 1.29, "N–H, forming": 1.27}, "vibrations": "estimated", "log10_prefactor_per_second_at_250_C": 7.8, "notes_on_the_results": {"doubts": ["By r²SCAN+rVV10 at 250 °C its product mostly falls back, so its rate rests on the assumed further step, and would be higher if that is quicker.", "Its saddle wasn't followed down to the reactants and the products.", "Its product has a HfC₈H₂₅N₄ with no bond to the face or the layer. Whether that would stay wasn't calculated.", "The search moved inhibitors by up to 2.3 Å across the face, and the energies include that. No barrier to those moves was calculated, so the layer may block more than this shows.", "Other bonds changed too, or an inhibitor was pushed up, and the energies include that."]}}}}, "precursor_on_a_layer_with_one_molecule_missing": {"Ru(0001)": {"cell": "1.57 nm², with 235 atoms in the slab and its layer, 2×2 k-points and a cutoff of 510 eV", "not_searched": ["No attack on the inhibitor was searched, since none of the usual sorts suits it and this precursor."], "whole_molecule": {"shortest_distances_Å": {"its Hf to an inhibitor's H": 2.92}, "height_of_its_Hf_above_the_undisturbed_layer's_highest_heavy_atom_Å": 3.7, "bader_charge_of_the_bound_molecule_e": 0.02, "binding_energy_eV": {"r²SCAN+rVV10": -0.6, "rev-vdW-DF2": -0.51, "optB88-vdW": -0.79, "spread": "0.28 eV (47%)"}, "vibrations": "estimated", "desorption": {"log10_rate_constant_per_second": {"r²SCAN+rVV10": ["at once", "at once", "at once"], "rev-vdW-DF2": ["at once", "at once", "at once"], "optB88-vdW": [11.0, 12.5, "at once"]}}}}, "HfO₂": {"note": "These take the layer as given, though r²SCAN+rVV10 doesn't show it to stay at 150 or 250 or 350 °C.", "cell": "1.19 nm², with 170 atoms in the slab and its layer, 1×1 k-points and a cutoff of 540 eV", "not_searched": ["No attack on the inhibitor was searched, since none of the usual sorts suits it and this precursor.", "The clean face's reaction Hf(NMe₂)₄ → Hf(NMe₂)₃* + NMe₂* wasn't searched here."], "whole_molecule": {"shortest_distances_Å": {"its H to an inhibitor's H": 2.1}, "height_of_its_Hf_above_the_undisturbed_layer's_highest_heavy_atom_Å": 0.5, "bader_charge_of_the_bound_molecule_e": 0.01, "binding_energy_eV": {"r²SCAN+rVV10": -0.83, "rev-vdW-DF2": -0.69, "optB88-vdW": -1.14, "HSE06-D3(BJ)": -0.83, "ωB97M-V": -1.0, "spread": "0.45 eV (54%)"}, "vibrations": "estimated", "desorption": {"log10_prefactor_per_second_at_250_C": 19.1, "log10_rate_constant_per_second": {"r²SCAN+rVV10": [10.6, 12.2, "at once"], "rev-vdW-DF2": [12.2, "at once", "at once"], "optB88-vdW": [6.9, 9.2, 10.8], "HSE06-D3(BJ)": [10.5, 12.2, "at once"], "ωB97M-V": [8.5, 10.5, 11.9], "spread": [5.3, null, null]}}}, "other_reactions": [{"equation": "O–H* + Hf(NMe₂)₄ → O–Hf(NMe₂)₃* + HNMe₂", "doubts": ["Some of these results are doubtful; see the notes after them."], "r²SCAN+rVV10": {"reaction_energy_with_the_by_product_in_the_gas_eV": 0.27}, "notes_on_the_results": {"doubts": ["Its saddle wasn't followed down to the reactants and the products.", "The search drew one of the face's own O atoms 2.2 Å up, and the energies include that. No barrier to that was calculated.", "The search drew one of the face's own O atoms 2.3 Å up in the products, and the energies include that. No barrier to that was calculated.", "Other bonds changed too, or an inhibitor was pushed up, and the energies include that."]}}]}}, "comparison": {"about": "These are calculated steps on ideal slabs, and no forecast of whether or where a film grows, even where the methods agree. A rule that we built on such steps called 22 of 50 published cases of selective deposition rightly (44%), where always saying “no selectivity” gets 25. What follows comes from the same states as the rates above. The precursor's uptake is how often an empty site gains it for at least a second. Where the bound molecule stays that long, every collision is assumed to count, less any that a calculated saddle before that state turns back. Otherwise it's the collisions times the chance of its likeliest reaction that leaves its central atom there. It has a range where a product can fall back or carry that atom off, or where the whole molecule, if it ignored its neighbours, would fill most sites but leaves within a second, as the further step that uses that state up takes a second or no time. Where r²SCAN+rVV10 has a by-product leave within that second, its calculated exit is the further step, and gives no range. By our own criterion the inhibitor stays where a lone molecule takes the layer's form within 100 s at 100 Pa, and then can't return to the gas within a second. A form that loses an H to a metal, or an acidic one to a bare metallic nitride's N or a metal's adsorbed O (whose hop to the metal is assumed), stays instead unless it's over 0.2 eV uphill in free energy, with that H adsorbed or gone as H₂ at 0.1 Pa, and always where we lack the H's energy. The layer is then taken to be complete, unless heat removes one of its molecules, or takes one over the top of a scission on a metal (other than a β hydrogen's), within a second, which may only thin it, and the precursor then has no rate. Nor has it where a form that wouldn't last crosses such a top, or loses one of two fragments other than H, sooner than it returns to the gas. Otherwise, where no form stays the surface is taken to be clean, though a few molecules may still break there, and where only another form does, whose layer wasn't calculated, the precursor has no rate. A layer is full by our own cut-off on what a further molecule gains, and a missing molecule's site is as it was before the inhibitor came. Further bonds, cross-links and reactions of a molecule's leftover ligands are left out, and only a few sorts of loss were searched. A form that has given off a by-product is assumed not to return, though on a hydroxylated oxide it might, by taking a neighbouring OH's proton.", "the_inhibitor's_fate": {"Ru(0001)": {"note": "These leave out its decomposition, which has no calculated rate.", "r²SCAN+rVV10": ["stays unless it decomposes", "stays unless it decomposes", "stays unless it decomposes"], "rev-vdW-DF2": ["stays unless it decomposes", "stays unless it decomposes", "stays unless it decomposes"], "optB88-vdW": ["stays unless it decomposes", "stays unless it decomposes", "stays unless it decomposes"]}, "HfO₂": {"r²SCAN+rVV10": ["has no known fate (its layer's energies and a lone molecule's disagree)", "is thinned by heat", "is thinned by heat"], "rev-vdW-DF2": ["reacts too slowly to stay", "has no known fate (its layer's energies and a lone molecule's disagree)", "is thinned by heat"], "optB88-vdW": ["has no known fate (its layer's energies and a lone molecule's disagree)", "is thinned by heat", "is thinned by heat"], "HSE06-D3(BJ)": ["is thinned by heat", "is thinned by heat", "is thinned by heat"], "ωB97M-V": ["has no known fate (its layer's energies and a lone molecule's disagree)", "is thinned by heat", "is thinned by heat"]}}, "log10_of_the_precursor's_uptake_on_Ru(0001)_over_that_on_HfO₂": {"without the inhibitor": {"r²SCAN+rVV10": [0.0, 0.0, 0.0], "rev-vdW-DF2": [0.0, 0.0, 0.2], "optB88-vdW": [0.0, 0.0, 0.0], "spread": [0.0, 0.0, 0.2]}}, "at_250_C": {"the inhibitor": "By r²SCAN+rVV10, on Ru(0001) the inhibitor stays unless it decomposes, and on HfO₂ it is thinned by heat. On Ru(0001) no rate is given for the layer's loss by heat or H₂O. On HfO₂ heat removes a better-held molecule of the layer in about 10^-8 s (C₆H₉* + H* → BuCCH, +0.6 eV), but that uses up the acidic H, and so only thins it. What that leaves can differ from the calculated gap. On HfO₂ H₂O removes a better-held molecule of the layer in about 10^-5 s (C₆H₉* + H₂O → BuCCH + OH*, -0.7 eV), which may only thin it, as it's crowded. What that leaves can differ from the calculated gap. By rev-vdW-DF2, on HfO₂ it has no known fate (its layer's energies and a lone molecule's disagree).", "without the inhibitor": "By r²SCAN+rVV10, on Ru(0001) the precursor binds by 4.0 eV and stays, and is assumed to be taken up at every collision, which is an upper limit, as any barrier on its way in is left out. On HfO₂ the precursor is taken up by reacting (O–H* + Hf(NMe₂)₄ → O–Hf(NMe₂)₃* + HNMe₂), at about 10^4 s⁻¹. Its calculated uptake is within tenfold on the two by all 3 methods. It's over 1 s⁻¹ on both by all 3 methods."}}, "run_times": {"about": "Measured hours of all the calculations that this pair draws on, most of which other records share. A card is a GPU.", "programs": ["dft", "dft", "PET-MAD-S 1.6.0", "dft-python", "simple-dftd3 1.7"], "r²SCAN+rVV10": {"core_hours": 2237.43}, "rev-vdW-DF2": {"core_hours": 216.47}, "optB88-vdW": {"core_hours": 248.74}, "HSE06-D3(BJ)": {"core_hours": 171.27, "card_hours": 0.11}, "ωB97M-V": {"core_hours": 566.43, "card_hours": 0.24}, "searches, and other runs": {"core_hours": 909.57, "card_hours": 0.36}}}